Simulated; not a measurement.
{"formula": "Hf9Re4B", "space_group": "P6_3/mmc", "property": "Bader charges", "method": {"name": "r²SCAN, with Bader's analysis of the density", "program": "our DFT code", "known_error": "In our tests on over 100 crystals, our DFT code's and VASP's mean charges of an element differed by 0.01 e in the median, and by about 0.3 e at most, in perchlorates, where our DFT code's match a calculation with all the electrons."}, "notes": ["Sites are numbered by element in the order of the structure's list, and are given only where an element's atoms differ by 0.05 e or more.", "A Bader charge is not an oxidation state: in a salt it's usually smaller, and in an alloy it also counts how the atoms share the space.", "Our own script averages the atoms' charges, and gives any maximum of the density on a bond between two like atoms of a non-metal or metalloid to those atoms.", "Electrons between the atoms, as in an electride, count as an atom's unless the density has a maximum there.", "The values leave out spin–orbit coupling."], "structure": {"cell": {"a": 8.423, "c": 8.524}, "sites": [["Hf", "6h", 0.5412, 0.0824, 0.25], ["Hf", "12k", 0.2005, 0.401, 0.0557], ["Re", "2a", 0, 0, 0], ["Re", "6h", 0.8902, 0.7804, 0.25], ["B", "2c", "1/3", "2/3", 0.25]], "relaxed_in": "r²SCAN", "starting_structure": "a calculated one from the Materials Project"}, "values": {"mean_charges_e": {"Hf": 1.03, "Re": -1.73, "B": -2.32}, "charges_of_unlike_sites_e": {"Hf1": 0.74, "Hf2": 1.17, "Re1": -0.91, "Re2": -2.0}, "mean_basin_volumes_Å3": {"Hf": 17.0, "Re": 22.6, "B": 18.8}}, "ground_state": {"method": "r²SCAN", "program": "our DFT code", "energy_above_hull_meV_per_atom": 0, "magnetic_order": "none"}, "run_times": {"this_property": ["Our DFT code, r²SCAN single point with Bader charges (28 atoms, 6×6×6 k-mesh): 80 s on 16 vCPUs (Intel Xeon)."]}}